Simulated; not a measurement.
{"formula": "HgI3", "space_group": "C2", "property": "band gap under pressure", "method": {"name": "r²SCAN+rVV10, from cells of slightly less and more volume with the shape and atoms relaxed, at 0 K", "program": "dft", "known_error": "In our tests of r²SCAN on nine mostly stiff crystals without moments, the gap's dE/d ln V was on average 1.0 eV from the measured one and its dE/dP 7 meV per GPa, though a soft crystal's error per GPa can be many times that."}, "notes": ["The slopes leave out spin–orbit coupling, which can change them.", "The remaining notes are on the crystal's structure and ground state.", "The gap of a halide in r²SCAN+rVV10 is typically 25 to 35% too narrow, by our tests.", "With spin–orbit coupling a gap in r²SCAN+rVV10 is usually too narrow, so it needn't be nearer the real one than the gap without."], "caution": "Some of these results are doubtful; see the notes after them.", "values": {"gap_slope_with_pressure_meV_per_GPa": null, "gap_slope_with_log_volume_eV": null, "least_direct_gap_slope_with_log_volume_eV": null, "hydrostatic_bulk_modulus_GPa": 10.3}, "structure": {"cell": {"a": 12.487, "b": 6.898, "c": 8.508, "beta": 118.06}, "sites": [["Hg", "4c", 0.1863, 0, 0.0804], ["I", "2a", 0, 0.7259, 0], ["I", "2b", 0, 0.7549, 0.5], ["I", "4c", 0.1089, 0.2548, 0.788], ["I", "4c", 0.2364, 0.2625, 0.3658]], "relaxed_in": "r²SCAN+rVV10", "starting_structure": "a calculated one from the Open Quantum Materials Database"}, "ground_state": {"method": "r²SCAN+rVV10", "program": "dft", "energy_above_hull_meV_per_atom": 8, "band_gap_eV": 1.77, "band_gap_with_spin_orbit_eV": 1.56, "magnetic_order": "none"}, "notes_on_the_results": {"notes": ["With 2% less and more volume (steps of 0.02 in ln V), and the shape and atoms relaxed, the pressure changes by +0.23 and −0.19 GPa, which is a bulk modulus of 10.3 GPa. Each 1% of volume changes a by 0.38%, b by 0.19% and c by 0.60%, and the angles too.", "The r²SCAN+rVV10 gap changes by −44 meV when squeezed and by +30 meV when stretched. Those make no single slope. The squeezed side alone gives a dE/d ln V of 2.21 eV and the stretched side 1.49, and neither counts as a result.", "The least direct gap changes by −55 meV when squeezed and by +45 meV when stretched. Those make no single slope. The squeezed side alone gives a dE/d ln V of 2.77 eV and the stretched side 2.25, and neither counts as a result.", "The remaining notes are on the crystal's structure and ground state.", "Learned potentials relaxed some other structures of this formula and put them higher, and DFT didn't calculate them, so one may still be lower."]}, "run_times": {"this_property": ["r²SCAN+rVV10 relaxation in a fixed cell, 9 runs (8 atoms, 120 k-points): from 11 s (1 step) to 43 s (5 steps) on 16 vCPUs, summing to 4.0 min.", "r²SCAN+rVV10 single point with band energies, 2 runs (8 atoms, 30 k-points, bands at 49 k-points): 28 to 29 s each on 4 vCPUs (Intel Xeon).", "r²SCAN+rVV10 single point with band energies (8 atoms, 30 k-points, bands at 49 k-points): 7 s on 16 vCPUs (Intel Xeon).", "Together these used 69 vCPU-minutes."]}}